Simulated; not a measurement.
{"material": "amorphous HfO₂ on GaN", "family": "amorphous insulators on GaN and silicon carbide", "design": {"channel": "GaN", "host": "Hf", "guest": null, "share": 0.5, "nitrogen": 0}, "what": "one cell of amorphous HfO₂", "formula": "Hf33O66", "method": "Quenched from the melt with the learned potential PET-MAD, which also gave the vibrations, and relaxed with its cell in r²SCAN (our DFT code). The gap with vibrations is from one snapshot, so its difference from the gap at rest is noisy. A gap is at Γ. It passes over one filled level for every 20 anions, and up to as many empty ones that are spread over fewer than ten atoms. The optical permittivity is from r²SCAN in VASP.", "check_against_measurements": {"summary": "Barriers for holes were compared with 18 photoemission values from three groups, mostly of simple oxides on GaN. A change of insulator within one group's values was 0.63 eV off, against 1.03 eV for predicting no change, but among the metal oxides alone it was hardly better than predicting no change. Barriers for electrons failed the same check (1.6 eV off, no better than no change), and oxynitrides, the interface's own dipole and the other properties are unchecked.", "properties": {"barrier for holes": {"bar": "missed, with an error in a change of 0.63 eV, where 0.5 was allowed and predicting no change gives 1.03", "least_change_taken_as_resolved": "0.65 eV"}}, "failed": {"barrier for electrons": "an error in a change of 1.63 eV, against a bar of 0.50 and 1.60 for predicting no change"}}, "caveats": ["The hybrid's gaps of these glasses can miss those of real films by about 2 eV either way. Silica's is 9.9 eV against a measured 8.9 (Afanas'ev and Stesmans, 2000), and MgO's barriers on GaN are 2.3 eV for holes and 0.1 for electrons, against a measured 1.2 and 2.8 (Supardan and colleagues, 2019)."], "caution": "Some of these results are doubtful; see the notes after them.", "quench_ps": 13.8, "partly_crystallised": false, "density_g_cm3": 8.29, "optical_permittivity_zz": 3.88, "gap_ev": {"r2scan": 4.754, "hse06": 5.865, "dielectric_dependent_pbe0": 6.709, "dielectric_dependent_pbe0_with_vibrations": 6.367}, "cations": {"Hf": {"anions_around": 6.03, "median_bond_angstrom": 2.088}}, "largest_force_left_ev_angstrom": 0.06, "structure_from_learned_potential": {"lattice_angstrom": [[11.2, 0.0, 0.0], [0.0, 11.2, 0.0], [0.0, 0.0, 11.2]], "sites_fractional": [["Hf", 0.0696, 0.4373, 0.6331], ["O", 0.8294, 0.9159, 0.1631], ["O", 0.6435, 0.4606, 0.9691], ["O", 0.097, 0.2669, 0.6934], ["Hf", 0.6825, 0.6023, 0.0809], ["Hf", 0.5167, 0.8401, 0.0253], ["Hf", 0.3138, 0.327, 0.081], ["Hf", 0.2763, 0.2675, 0.7515], ["O", 0.5073, 0.668, 0.0986], ["O", 0.233, 0.4468, 0.7321], ["O", 0.1155, 0.3618, 0.4731], ["Hf", 0.4665, 0.182, 0.5471], ["O", 0.989, 0.8183, 0.7731], ["O", 0.4513, 0.5466, 0.8339], ["O", 0.2708, 0.679, 0.7842], ["Hf", 0.8284, 0.1937, 0.3273], ["Hf", 0.4378, 0.9693, 0.7993], ["O", 0.46, 0.2794, 0.4085], ["Hf", 0.6972, 0.0842, 0.8632], ["O", 0.5142, 0.8015, 0.8344], ["O", 0.8273, 0.1543, 0.7402], ["O", 0.4741, 0.3208, 0.1502], ["O", 0.0937, 0.6237, 0.5933], ["O", 0.4759, 0.0118, 0.4839], ["O", 0.7957, 0.6731, 0.7596], ["Hf", 0.5603, 0.6529, 0.4478], ["O", 0.855, 0.6088, 0.0042], ["O", 0.4048, 0.688, 0.5391], ["Hf", 0.0011, 0.4792, 0.9783], ["Hf", 0.1114, 0.697, 0.4176], ["Hf", 0.0834, 0.7216, 0.1214], ["O", 0.9261, 0.357, 0.2901], ["O", 0.7371, 0.5893, 0.4742], ["O", 0.1593, 0.3881, 0.9615], ["Hf", 0.3685, 0.6333, 0.2165], ["Hf", 0.7084, 0.8642, 0.2721], ["O", 0.6909, 0.2262, 0.2163], ["Hf", 0.6698, 0.9836, 0.5364], ["O", 0.2169, 0.5799, 0.3321], ["O", 0.259, 0.1498, 0.075], ["Hf", 0.7526, 0.5501, 0.6499], ["O", 0.373, 0.3407, 0.9052], ["O", 0.2045, 0.8406, 0.4589], ["O", 0.5607, 0.9992, 0.941], ["O", 0.1059, 0.9855, 0.1159], ["Hf", 0.5448, 0.3883, 0.8293], ["Hf", 0.4394, 0.6913, 0.7196], ["O", 0.2561, 0.7464, 0.1451], ["O", 0.7513, 0.0198, 0.3755], ["O", 0.3794, 0.8724, 0.6619], ["O", 0.0039, 0.5228, 0.793], ["O", 0.0659, 0.0246, 0.6174], ["Hf", 0.7259, 0.3045, 0.051], ["O", 0.713, 0.4517, 0.1877], ["O", 0.6564, 0.1721, 0.5384], ["Hf", 0.2088, 0.019, 0.966], ["Hf", 0.8149, 0.5059, 0.3352], ["O", 0.5699, 0.9047, 0.1797], ["O", 0.0451, 0.0413, 0.8923], ["O", 0.3445, 0.9035, 0.9588], ["O", 0.2869, 0.178, 0.5894], ["O", 0.3217, 0.5103, 0.0818], ["O", 0.1658, 0.1006, 0.3761], ["O", 0.0455, 0.5408, 0.1484], ["O", 0.9165, 0.1943, 0.4924], ["O", 0.1268, 0.6317, 0.947], ["Hf", 0.3733, 0.858, 0.4773], ["O", 0.8214, 0.9478, 0.8885], ["Hf", 0.7926, 0.268, 0.6061], ["Hf", 0.1092, 0.168, 0.5303], ["O", 0.8886, 0.4265, 0.604], ["Hf", 0.9239, 0.0043, 0.05], ["O", 0.4532, 0.2917, 0.6958], ["Hf", 0.9442, 0.9934, 0.7347], ["O", 0.0307, 0.769, 0.2811], ["O", 0.6338, 0.8223, 0.4529], ["O", 0.977, 0.5631, 0.3899], ["Hf", 0.1287, 0.1364, 0.2153], ["O", 0.5097, 0.5255, 0.327], ["O", 0.9499, 0.1336, 0.2045], ["Hf", 0.8408, 0.7632, 0.9041], ["O", 0.6219, 0.2434, 0.9077], ["O", 0.8855, 0.3543, 0.0084], ["O", 0.8047, 0.9395, 0.6339], ["O", 0.6837, 0.3908, 0.7062], ["O", 0.7309, 0.3544, 0.4108], ["O", 0.7941, 0.1336, 0.0106], ["O", 0.5809, 0.6061, 0.6319], ["Hf", 0.087, 0.4384, 0.3063], ["O", 0.5759, 0.0434, 0.7096], ["O", 0.9815, 0.8211, 0.0111], ["Hf", 0.0934, 0.6801, 0.7651], ["O", 0.3031, 0.099, 0.8272], ["O", 0.7313, 0.6753, 0.2513], ["Hf", 0.5694, 0.3526, 0.2952], ["O", 0.6858, 0.7674, 0.9962], ["O", 0.437, 0.7551, 0.3356], ["Hf", 0.2787, 0.5235, 0.8991], ["O", 0.1838, 0.3139, 0.2152]]}, "structure_after_r2scan": {"lattice_angstrom": [[10.92, 0.136, -0.146], [0.136, 11.355, 0.031], [-0.146, 0.031, 11.226]], "sites_fractional": [["Hf", 0.0731, 0.4357, 0.6262], ["O", 0.8273, 0.92, 0.1629], ["O", 0.6445, 0.4645, 0.968], ["O", 0.0982, 0.2677, 0.691], ["Hf", 0.6858, 0.6022, 0.08], ["Hf", 0.5152, 0.8414, 0.024], ["Hf", 0.3155, 0.326, 0.0774], ["Hf", 0.2805, 0.2679, 0.754], ["O", 0.5066, 0.6699, 0.0968], ["O", 0.235, 0.4456, 0.73], ["O", 0.1251, 0.3562, 0.4717], ["Hf", 0.4674, 0.1803, 0.5485], ["O", 0.0004, 0.8314, 0.7826], ["O", 0.4486, 0.5504, 0.8305], ["O", 0.2567, 0.6773, 0.7791], ["Hf", 0.8329, 0.19, 0.3299], ["Hf", 0.4324, 0.9699, 0.7945], ["O", 0.4549, 0.2775, 0.4077], ["Hf", 0.6917, 0.09, 0.8625], ["O", 0.5081, 0.8028, 0.832], ["O", 0.8237, 0.1578, 0.7423], ["O", 0.4833, 0.3244, 0.1451], ["O", 0.0856, 0.6228, 0.5904], ["O", 0.4744, 0.0116, 0.4816], ["O", 0.836, 0.6767, 0.7544], ["Hf", 0.5604, 0.6564, 0.4514], ["O", 0.8597, 0.6129, 0.0025], ["O", 0.4008, 0.691, 0.5379], ["Hf", 0.9958, 0.4712, 0.9725], ["Hf", 0.1104, 0.6912, 0.4151], ["Hf", 0.0738, 0.7077, 0.1187], ["O", 0.9276, 0.3528, 0.2959], ["O", 0.739, 0.5873, 0.4787], ["O", 0.161, 0.3839, 0.9581], ["Hf", 0.3695, 0.6312, 0.2145], ["Hf", 0.7136, 0.8598, 0.2726], ["O", 0.6909, 0.2276, 0.2224], ["Hf", 0.6713, 0.9826, 0.5293], ["O", 0.2206, 0.5756, 0.3318], ["O", 0.2677, 0.1495, 0.0789], ["Hf", 0.7642, 0.5541, 0.6543], ["O", 0.3777, 0.3447, 0.9039], ["O", 0.1966, 0.839, 0.4489], ["O", 0.5592, 0.9973, 0.9367], ["O", 0.1108, 0.9907, 0.1195], ["Hf", 0.5468, 0.3946, 0.8254], ["Hf", 0.4303, 0.6948, 0.7188], ["O", 0.2481, 0.7403, 0.1427], ["O", 0.7575, 0.0155, 0.3758], ["O", 0.3716, 0.8744, 0.6564], ["O", 0.9985, 0.5062, 0.7874], ["O", 0.0707, 0.0263, 0.6237], ["Hf", 0.7171, 0.3046, 0.0559], ["O", 0.7106, 0.4527, 0.19], ["O", 0.6592, 0.1696, 0.5365], ["Hf", 0.2095, 0.0227, 0.9705], ["Hf", 0.814, 0.5004, 0.3402], ["O", 0.5683, 0.9011, 0.1809], ["O", 0.0401, 0.0494, 0.8991], ["O", 0.3408, 0.9013, 0.957], ["O", 0.2909, 0.1695, 0.5988], ["O", 0.3219, 0.5086, 0.0809], ["O", 0.1756, 0.099, 0.3808], ["O", 0.0459, 0.5281, 0.1452], ["O", 0.9188, 0.1941, 0.4968], ["O", 0.1147, 0.6252, 0.9415], ["Hf", 0.3675, 0.8608, 0.4731], ["O", 0.8175, 0.9526, 0.8896], ["Hf", 0.7909, 0.2712, 0.6055], ["Hf", 0.1121, 0.1647, 0.5332], ["O", 0.8886, 0.4254, 0.5922], ["Hf", 0.9237, 0.0089, 0.0546], ["O", 0.4562, 0.2972, 0.6918], ["Hf", 0.9463, 0.9995, 0.739], ["O", 0.0206, 0.7562, 0.2768], ["O", 0.6385, 0.8209, 0.4512], ["O", 0.9799, 0.5569, 0.388], ["Hf", 0.1384, 0.1361, 0.219], ["O", 0.5103, 0.5265, 0.3324], ["O", 0.954, 0.1349, 0.208], ["Hf", 0.8421, 0.772, 0.9055], ["O", 0.6163, 0.2481, 0.9074], ["O", 0.879, 0.353, 0.0115], ["O", 0.8036, 0.9416, 0.6387], ["O", 0.69, 0.3989, 0.7076], ["O", 0.7275, 0.3526, 0.4157], ["O", 0.7885, 0.1361, 0.0144], ["O", 0.5904, 0.6217, 0.6412], ["Hf", 0.0925, 0.4338, 0.3052], ["O", 0.5645, 0.0532, 0.7076], ["O", 0.9794, 0.825, 0.0163], ["Hf", 0.072, 0.6754, 0.7613], ["O", 0.3023, 0.1028, 0.8341], ["O", 0.7356, 0.6735, 0.2503], ["Hf", 0.5663, 0.3535, 0.3012], ["O", 0.6845, 0.7663, 0.9926], ["O", 0.4348, 0.7543, 0.3351], ["Hf", 0.2756, 0.5244, 0.8961], ["O", 0.1894, 0.3107, 0.2146]]}, "notes_on_the_results": {"known_limit": "Against 12 measured cases on GaN and SiC, ten of this method's conduction edges were within about 0.8 eV, as often high as low. MgO's was about 3 eV too low, and that of an oxide of Al and Ti 1.5 eV too high. So a change in the barrier for electrons between insulators was no better than predicting none. "}, "run_times": ["r²SCAN and HSE06 on the channel's crystal in our DFT code (4 atoms): 11 s on 16 vCPUs (Intel Xeon).", "melt, quench and vibrations of the glass with PET-MAD, 6 runs (99 atoms): 858 to 1,550 s each on 4 vCPUs (AMD EPYC, Intel Xeon).", "r²SCAN relaxation of the glass in our DFT code, 6 runs (99 atoms): 121 to 575 s each on 16 vCPUs (AMD EPYC, Intel Xeon).", "levels of the glass in our DFT code, once with HSE06 and twice with dielectric-dependent PBE0, 6 runs (99 atoms): 457 to 883 s each on 16 vCPUs (AMD EPYC, Intel Xeon).", "melt and quench of the insulator on the channel with PET-MAD, 10 runs (282 atoms): 801 to 1,648 s each on 16 vCPUs (AMD EPYC, Intel Xeon).", "r²SCAN relaxation of the stack in our DFT code, 10 runs (372 atoms): 366 to 898 s each on 16 vCPUs (AMD EPYC, Intel Xeon)."]}